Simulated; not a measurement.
{"material": "amorphous Zn₅₅Sn₃₀In₁₅ oxide", "family": "amorphous oxide semiconductors", "design": {"base": "Zn", "second": "Sn", "second_percent": 30, "third": "In", "third_percent": 15, "fourth": null, "fourth_percent": 0}, "nominal_atomic_percent": {"In": 6.32, "O": 57.89, "Sn": 12.63, "Zn": 23.16}, "method": "One cell of this glass, which learned potentials quenched from the melt and DFT then relaxed. One cell's values scatter about the glass's. Springs kept the hot anions from pairing. So fast a quench leaves more disorder than a real glass has, and the composition may really crystallise or unmix. VASP then calculated the cells in r²SCAN+rVV10 at one k-point, without spin. A cell counts as relaxed if no force is over 0.15 eV/Å. A learned potential proposes how the ions follow a strain or a field, and directions in which it slides are pinned. That can leave one cell's modulus a fifth too high. The moduli are Voigt's averages, an upper bound. Neighbours are counted within 1.32 times the cation's usual distance to its three nearest anions, and their means are over the cations. The mean bond length averages each kind of bond's median. The formation energy is from the elements' crystals and molecules, whose runs had their own cutoff and k-meshes, with no correction. The electrons' responses are plain r²SCAN's. ε∞ is from our DFT code, by perturbation theory on a 3×3×3 mesh, with the cells as VASP had relaxed them. The ions' part of κ is VASP's, with Born charges from a finite field at one k-point. The spectrum is VASP's, of independent electrons on a 3×3×3 mesh, with the empty bands raised by HSE06's shift. Tauc's line is fitted where α is 30,000 to 200,000 per cm, and no gap is given where it ends well below the cells' lowest transitions. The index is at 633 nm, from our DFT code's ε∞, with that spectrum's dispersion.", "check_against_measurements": {"summary": "Against measurements on dense films and bulk glasses of oxides and oxynitrides, this method's mean error, and its root-mean-square error in a change, were: density 1% low and 5% (45 cases); Young's modulus 18% low and 21% (29 cases); index 1% high and 3% (34 cases); dielectric constant κ 3% low and 37% (76 cases); Tauc gap 13% low and 23% (31 cases, and 1 with no value). Over amorphous materials of all sorts, they were 1% high and 2% for 50 bond lengths, and 1% high and 13% for 53 coordination numbers. No formation energy or thermal conductivity was compared. Those cases had ε∞ from VASP's finite field at one k-point, so the index and κ with our DFT code's ε∞ haven't been compared with measurements.", "properties": {"density": {"bar": "met", "least_change_taken_as_resolved": "12%"}, "Young's modulus": {"bar": "missed, with an error in a change of 21% (23% among films), against a bar of 11% and 64% for predicting no change", "least_change_taken_as_resolved": "26%"}, "refractive index": {"bar": "missed, with an error in a change of 4.1% among films, against a bar of 3.5% and 19% for predicting no change", "least_change_taken_as_resolved": "7%"}, "dielectric constant κ": {"bar": "missed, with an error in a change of 37% (45% among films), against a bar of 15% and 90% for predicting no change", "least_change_taken_as_resolved": "57%"}, "mean bond length": {"bar": "missed, with an error in a change of 2.7% among films, against a bar of 2% and 22% for predicting no change", "least_change_taken_as_resolved": "4%"}, "mean coordination number": {"bar": "missed, with an error in a change of 13% (15% among films), against a bar of 10% and 69% for predicting no change", "least_change_taken_as_resolved": "17%"}}}, "atoms_in_the_cell": {"In": 6, "O": 58, "Sn": 13, "Zn": 23}, "density_g_per_cm3": 6.098, "youngs_modulus_gpa": 106.676, "mean_coordination": 4.881, "mean_bond_length_angstrom": 2.04, "formation_energy_ev_per_atom": -1.67, "static_dielectric_constant": 14.863, "refractive_index": 2.146, "bulk_modulus_gpa": 111.103, "shear_modulus_gpa": 39.805, "electronic_dielectric_constant": 4.29, "hse06_gap_between_levels_at_gamma_ev": 2.135, "failures": [], "structure_from_the_learned_potential": {"cubic_cell_side_angstrom": 10.854, "positions_angstrom": {"In": [[3.302, 9.702, 0.886], [5.923, 1.959, 0.596], [6.814, 10.018, 1.772], [8.462, 7.739, 9.45], [9.448, 6.149, 6.275], [0.423, 8.058, 7.788]], "O": [[1.91, 5.939, 10.63], [10.612, 7.311, 9.651], [7.021, 10.581, 8.229], [8.958, 1.892, 8.265], [5.012, 8.812, 1.996], [1.511, 3.467, 0.844], [0.653, 6.929, 6.039], [4.147, 8.185, 5.538], [9.136, 7.848, 7.454], [10.293, 1.025, 10.779], [7.032, 8.628, 5.322], [4.084, 2.605, 10.815], [2.542, 7.731, 7.745], [5.575, 6.519, 3.644], [0.762, 10.1, 8.214], [2.194, 7.62, 3.174], [8.322, 0.752, 2.942], [4.927, 0.133, 10.487], [8.072, 8.757, 2.766], [9.281, 3.634, 1.472], [1.983, 2.424, 8.791], [5.745, 0.954, 2.575], [1.694, 9.968, 5.504], [3.925, 5.122, 9.309], [7.967, 5.765, 2.395], [1.322, 8.89, 0.549], [9.499, 6.496, 4.233], [2.235, 0.313, 10.512], [7.526, 0.623, 0.418], [4.131, 8.313, 10.271], [10.739, 6.12, 1.735], [3.208, 5.291, 4.578], [2.921, 10.581, 2.712], [9.558, 0.056, 5.567], [9.385, 9.651, 9.827], [3.649, 5.221, 1.886], [0.765, 2.148, 5.989], [9.77, 4.357, 7.166], [6.237, 3.523, 2.146], [3.272, 2.853, 3.579], [2.128, 4.491, 6.876], [0.714, 4.322, 3.687], [5.802, 3.432, 4.771], [6.901, 8.686, 10.655], [7.359, 3.158, 10.336], [4.833, 5.644, 6.854], [4.711, 2.314, 7.982], [7.325, 6.067, 5.648], [6.702, 0.876, 5.469], [8.67, 5.638, 10.228], [6.161, 7.706, 8.258], [8.732, 3.27, 4.249], [10.849, 9.229, 3.329], [7.061, 4.626, 8.01], [4.238, 10.463, 7.934], [10.575, 3.916, 9.602], [0.223, 1.431, 3.095], [5.984, 5.751, 0.103]], "Sn": [[5.796, 7.335, 6.29], [7.55, 7.152, 3.831], [9.701, 4.813, 3.084], [5.554, 9.428, 9.239], [0.471, 10.182, 10.199], [8.45, 0.524, 9.543], [10.796, 5.605, 10.665], [7.06, 2.075, 3.857], [3.164, 4.382, 0.16], [7.49, 4.649, 0.838], [3.54, 1.241, 9.268], [8.668, 3.816, 8.795], [4.729, 4.569, 3.462]], "Zn": [[2.989, 6.968, 9.408], [5.771, 5.67, 8.981], [1.265, 10.694, 3.621], [9.597, 1.665, 1.736], [3.101, 9.385, 6.712], [2.048, 3.59, 5.139], [1.985, 5.72, 3.047], [7.842, 10.223, 6.174], [9.222, 10.064, 3.789], [4.086, 7.96, 3.58], [0.649, 3.42, 7.542], [1.501, 2.771, 2.604], [0.764, 2.375, 10.301], [3.711, 3.946, 7.741], [5.689, 1.031, 7.029], [0.479, 0.276, 6.545], [2.757, 6.286, 6.286], [1.011, 8.225, 4.692], [10.073, 1.968, 4.835], [5.486, 7.419, 0.748], [0.525, 7.95, 2.003], [3.952, 1.175, 3.157], [6.378, 4.414, 6.276]]}}, "structure_relaxed_by_dft": {"cubic_cell_side_angstrom": 10.829, "positions_angstrom": {"In": [[3.282, 9.657, 0.898], [5.901, 1.949, 0.598], [6.798, 9.99, 1.764], [8.437, 7.722, 9.415], [9.427, 6.146, 6.253], [0.425, 8.056, 7.758]], "O": [[1.906, 5.935, 10.607], [10.583, 7.279, 9.599], [7.011, 10.556, 8.206], [8.951, 1.883, 8.235], [5.003, 8.794, 1.997], [1.503, 3.477, 0.84], [0.652, 6.902, 6.026], [4.148, 8.181, 5.522], [9.106, 7.861, 7.418], [10.268, 1.021, 10.762], [7.027, 8.611, 5.301], [4.067, 2.601, 10.79], [2.537, 7.723, 7.72], [5.562, 6.503, 3.636], [0.764, 10.092, 8.201], [2.184, 7.614, 3.151], [8.304, 0.75, 2.939], [4.924, 0.133, 10.463], [8.063, 8.731, 2.744], [9.26, 3.625, 1.466], [1.963, 2.392, 8.763], [5.73, 0.938, 2.569], [1.679, 9.939, 5.498], [3.922, 5.115, 9.283], [7.942, 5.744, 2.393], [1.303, 8.857, 0.552], [9.49, 6.505, 4.212], [2.237, 0.297, 10.497], [7.511, 0.62, 0.42], [4.121, 8.29, 10.251], [10.712, 6.098, 1.734], [3.196, 5.292, 4.565], [2.901, 10.55, 2.711], [9.535, 0.06, 5.579], [9.363, 9.626, 9.801], [3.648, 5.22, 1.882], [0.767, 2.152, 5.97], [9.742, 4.349, 7.134], [6.222, 3.51, 2.145], [3.268, 2.848, 3.571], [2.133, 4.484, 6.872], [0.711, 4.312, 3.682], [5.774, 3.408, 4.767], [6.886, 8.658, 10.632], [7.35, 3.135, 10.303], [4.83, 5.621, 6.826], [4.712, 2.308, 7.976], [7.318, 6.044, 5.623], [6.693, 0.86, 5.456], [8.647, 5.625, 10.206], [6.15, 7.689, 8.231], [8.698, 3.272, 4.246], [10.807, 9.207, 3.331], [7.046, 4.616, 7.991], [4.23, 10.443, 7.913], [10.56, 3.908, 9.565], [0.221, 1.435, 3.084], [5.96, 5.723, 0.108]], "Sn": [[5.786, 7.313, 6.263], [7.536, 7.138, 3.813], [9.677, 4.801, 3.086], [5.538, 9.405, 9.22], [0.47, 10.157, 10.181], [8.435, 0.53, 9.524], [10.774, 5.589, 10.639], [7.038, 2.063, 3.85], [3.166, 4.385, 0.158], [7.473, 4.63, 0.835], [3.53, 1.236, 9.248], [8.652, 3.804, 8.767], [4.719, 4.561, 3.461]], "Zn": [[2.982, 6.95, 9.375], [5.764, 5.672, 8.958], [1.243, 10.676, 3.621], [9.57, 1.66, 1.731], [3.101, 9.378, 6.689], [2.035, 3.586, 5.132], [1.973, 5.714, 3.024], [7.836, 10.181, 6.218], [9.183, 10.036, 3.811], [4.07, 7.951, 3.57], [0.649, 3.425, 7.535], [1.508, 2.763, 2.595], [0.761, 2.368, 10.286], [3.743, 3.953, 7.698], [5.681, 1.038, 7.004], [0.483, 0.292, 6.544], [2.738, 6.279, 6.267], [1.008, 8.2, 4.678], [10.04, 1.964, 4.827], [5.472, 7.393, 0.754], [0.489, 7.929, 2.004], [3.945, 1.155, 3.177], [6.386, 4.387, 6.251]]}}, "run_times": ["r²SCAN response to a field in our DFT code, 4 runs (95 to 100 atoms): 29 to 37 s each on one H100."]}